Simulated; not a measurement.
{"formula": "C7H4N2O2", "space_group": "P2_12_12_1", "property": "relaxed structure and formation energy", "method": {"name": "r²SCAN+rVV10", "program": "dft", "known_error": "On molecular and organic crystals with hydrogen in our tests, none with a Hubbard U, it put 14 formation energies 0.1 eV per atom below their measured enthalpies, and made volumes 5% too small, on average. Its competing phases and elements may have used any of our builds. Put on one zero, their energies agreed within 0.13 meV per atom in nine of ten, but about one magnetic run in fifty ended in another state."}, "notes": ["A learned potential took the relaxation's first steps, and DFT finished it. No distortion of lower symmetry was looked for, except any that an order of spins or orbitals brings, so the crystal may be unstable against one.", "The hull is built from a list of measured and predicted phases of these elements, in the same method. Most of those were relaxed by a learned potential and then loosely by DFT, which in a few left the potential's cell as it was.", "The formation energy leaves out zero-point energy, which matters with so much hydrogen.", "The cohesive energy is relative to free atoms, and not to free molecules.", "An organic compound can lie far above the hull and still keep, since its bonds change only over high barriers.", "The groups are judged by their atoms' distances, and leave out bonds to metals.", "A label such as C1 counts that element's sites, in the structure's order.", "The formation energy is relative to graphite, H₂ molecules, O₂ molecules and N₂ molecules.", "Our list of phases has no other structure of this formula, so none was compared.", "In a crystal of molecules, the gap in r²SCAN+rVV10 was typically 35 to 45% narrower than by G₀W₀ in our tests."], "structure": {"cell": {"a": 4.993, "b": 5.971, "c": 21.199}, "sites": [["C", "4a", 0.0241, 0.2471, 0.0991], ["C", "4a", 0.0219, 0.3542, 0.7919], ["C", "4a", 0.0195, 0.0561, 0.3261], ["C", "4a", 0.0975, 0.8459, 0.3485], ["C", "4a", 0.1837, 0.6696, 0.1432], ["C", "4a", 0.227, 0.3611, 0.0684], ["C", "4a", 0.1974, 0.4298, 0.5909], ["H", "4a", 0.0423, 0.5849, 0.4174], ["H", "4a", 0.1202, 0.1262, 0.2853], ["H", "4a", 0.1749, 0.7116, 0.5278], ["H", "4a", 0.2524, 0.8314, 0.1596], ["O", "4a", 0.0702, 0.6197, 0.9236], ["O", "4a", 0.137, 0.907, 0.9838], ["N", "4a", -0.0181, 0.3103, 0.5589], ["N", "4a", 0.1999, 0.2661, 0.8178]], "relaxed_in": "r²SCAN+rVV10", "before_relaxation": {"source": "a measured one from the Crystallography Open Database", "space_group": "P2_12_12_1", "cell": {"a": 5.013, "b": 6.032, "c": 21.79}, "sites": [["C", "4a", 0.0023, 0.2483, 0.0993], ["C", "4a", 0.0132, 0.3569, 0.7928], ["C", "4a", 0.0281, 0.0496, 0.3267], ["C", "4a", 0.1099, 0.8435, 0.3489], ["C", "4a", 0.1724, 0.6617, 0.1426], ["C", "4a", 0.2026, 0.3606, 0.0686], ["C", "4a", 0.2173, 0.4344, 0.5909], ["H", "4a", 0.054, 0.61, 0.4146], ["H", "4a", 0.115, 0.106, 0.2912], ["H", "4a", 0.225, 0.698, 0.5333], ["H", "4a", 0.232, 0.8, 0.157], ["O", "4a", 0.0504, 0.6274, 0.9244], ["O", "4a", 0.1083, 0.9102, 0.9841], ["N", "4a", 0.0048, 0.3154, 0.5584], ["N", "4a", 0.1867, 0.2688, 0.8177]]}}, "values": {"formation_energy_eV_per_atom": 0.088, "energy_above_hull_meV_per_atom": 547, "cohesive_energy_eV_per_atom": 5.15, "band_gap_eV": 2.96, "gap_is_direct": true, "least_direct_gap_eV": 2.96, "density_g_per_cm3": 1.56, "volume_Å3_per_atom": 10.53, "magnetic_order": "none", "covalent_groups_of_non_metals_per_formula_unit": {"C7H4N2O2": 1}, "dimensions_of_bonding": 0, "is_polar": false, "nearest_neighbours_Å": {"C–H": 1.08, "C–N": 1.17, "O–N": 1.22}, "neighbours": {"C1, C3, C5 and C6": "1 H at 1.08 Å and 2 C at 1.38 to 1.40 Å (C–C–C 119°)", "C2": "1 N at 1.17 Å", "C4 and C7": "1 N at 1.38 to 1.46 Å and 2 C at 1.39 to 1.40 Å", "H1, H2, H3 and H4": "1 C at 1.08 Å", "O1 and O2": "1 N at 1.22 to 1.23 Å", "N1": "2 O at 1.22 and 1.23 Å (124° apart) and 1 C at 1.46 Å", "N2": "2 C at 1.17 and 1.38 Å (177° apart)"}, "lowest_mixture_of_other_formulas": [{"formula": "C", "share_of_atoms": 0.417}, {"formula": "NH4HCO3", "space_group": "Pccn", "share_of_atoms": 0.333, "formation_energy_eV_per_atom": -0.965, "structure_is_from": "the Materials Project"}, {"formula": "NH4CH2O2N", "space_group": "Ibam", "share_of_atoms": 0.183, "formation_energy_eV_per_atom": -0.731, "structure_is_from": "the Materials Project"}, {"formula": "N2", "space_group": "P4_2/mnm", "share_of_atoms": 0.067, "formation_energy_eV_per_atom": -0.047, "structure_is_from": "the Materials Project"}], "energy_above_that_mixture_meV_per_atom": 547}, "measured": ["Measured at 90 K: a = 5.013 Å, b = 6.032 Å and c = 21.790 Å (Zeller and Hunter, Acta Crystallographica C, 2004; COD 2014075). The relaxed volume is 4.1% smaller. In the measured cell, the relaxed fractional coordinates put every atom but H within 0.15 Å of its measured place, and every H within 0.29 Å. A measured place of H is often rough, above all where it was found with X-rays, which hardly see H and put it too near the atom that it is bonded to."], "notes_on_the_results": {"notes": ["The strongest bonds, judged by their lengths, form separate C₇H₄O₂N₂ groups, and the shortest contact between those is H–O at 2.29 Å. Between atoms other than H it is O–N at 2.80 Å.", "No moments survive from a start with parallel spins.", "The band gap is direct, at a point near k = (0.45, 0.43, 0.05). Here k is in the reciprocal axes of the conventional cell."]}, "run_times": {"relaxation_and_ground_state": ["The learned potential PET-MAD, first guess at the structure, which DFT may not use (60 atoms): 25 s on 4 vCPUs (AMD EPYC).", "r²SCAN+rVV10 single point (60 atoms, 16 k-points, spin-polarised): 26 s on 16 vCPUs (Intel Xeon).", "r²SCAN+rVV10 relaxation, 2 runs (60 atoms): 43 s (60 k-points, 2 steps) and 66 s (16 k-points, 15 steps) on 16 vCPUs (Intel Xeon).", "r²SCAN+rVV10 single point with band energies, 6 runs (60 atoms, 16 k-points): from 17 s (bands at 38 k-points) to 58 s (bands at 60 k-points) on 16 vCPUs, summing to 3.6 min.", "Together these used 96 vCPU-minutes."]}}